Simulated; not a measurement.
{"formula": "KGd2CuS4", "space_group": "Cmcm", "property": "phonon spectrum", "method": {"name": "harmonic phonons by finite displacements in r²SCAN", "program": "The DFT code for the forces and phonopy 4.13 for the interpolation, with our own scripts for the force constants and sums", "known_error": "In our tests of r²SCAN on magnetic insulators, mostly with a U, the highest optical frequency at Γ, without any longitudinal shift, was typically 1% from the measured one and at worst 35% (17 crystals), and the entropy, which lacks the spins' part, up to 22% too low (4)."}, "notes": ["The force constants are from frozen waves at 6 distinct wavevectors, on a superlattice that is at least 7 Å across.", "The LO–TO splitting is from Born charges and ε∞ found by perturbation theory with PBEsol, on the crystal as relaxed in PBEsol, so the longitudinal modes and the highest frequency are less sure than the rest.", "The optical frequencies at Γ are without the shift of the longitudinal modes.", "On a superlattice under 10 Å across the displacements may be off by 5% or more, since it has few of the long waves on which they rest.", "The sums over the modes are given whether or not the crystal survives to each temperature, and leave out anharmonicity, thermal expansion and the spins' part.", "An instability between the calculated wavevectors could be missed, as could a weak one to a uniform strain.", "The Debye temperature is that of a Debye spectrum with the same mean frequency, and can lie far from the usual one, which rests on the sound waves.", "The dispersion's lines are in the reciprocal axes of the conventional cell, and run from Γ up to the wave that doubles the primitive cell. A point with * is interpolated, which is least sure for the lowest branches, and can make a real mode imaginary. At ζ = 0 the longitudinal modes have their shift for that direction. On a superlattice under 10 Å across, a low mode with * can be off by half or more, as one was in our test of HfVGe.", "Wavevectors q are in the reciprocal axes of the conventional cell. After ≡ comes the shortest equivalent one.", "The remaining notes are on the crystal's structure and ground state.", "The gap in r²SCAN is typically 20 to 30% too narrow, by our tests.", "r²SCAN can choose the wrong magnetic order, or give one to a crystal that really has none."], "structure": {"cell": {"a": 3.986, "b": 13.591, "c": 13.768}, "sites": [["K", "4c", 0, 0.1078, 0.25], ["Gd", "8f", 0, 0.3655, 0.0623], ["Cu", "4c", 0, 0.8366, 0.25], ["S", "4a", 0, 0, 0], ["S", "4c", 0, 0.4293, 0.25], ["S", "8f", 0, 0.263, 0.6127]], "relaxed_in": "r²SCAN", "starting_structure": "a calculated one from the Materials Project"}, "values": {"has_imaginary_modes": false, "highest_frequency_cm-1": 328, "optical_frequencies_at_gamma_cm-1": [36, 48, 63, 80, 80, 82, 84, 85, 87, 91, 98, 100, 111, 114, 114, 121, 125, 126, 128, 132, 132, 140, 152, 188, 188, 213, 215, 218, 219, 220, 220, 237, 238, 241, 241, 243, 252, 252, 253, 268, 293, 307, 308, 322, 326], "highest_longitudinal_frequency_at_gamma_cm-1": 327, "frequencies_at_zone_boundary_cm-1": {"q = (0, 0, 1/2)": [26, 26, 30, 30, 54, 54, 73, 73, 84, 84, 84, 84, 96, 96, 110, 110, 114, 114, 122, 122, 127, 127, 135, 135, 147, 147, 188, 188, 217, 217, 220, 220, 220, 220, 238, 238, 242, 242, 250, 250, 261, 261, 301, 301, 310, 310, 324, 324], "q = (1, 0, 0) ≡ (0, 1, 0)": [41, 56, 56, 59, 66, 67, 68, 72, 75, 78, 80, 82, 89, 97, 107, 109, 112, 112, 115, 119, 120, 122, 130, 134, 145, 150, 194, 195, 205, 208, 219, 223, 224, 236, 237, 238, 241, 242, 245, 250, 252, 270, 293, 299, 305, 308, 327, 328], "q = (1, 0, 1/2) ≡ (0, 1, 1/2)": [43, 43, 58, 58, 67, 67, 70, 70, 82, 82, 84, 84, 96, 96, 101, 101, 112, 112, 117, 117, 125, 125, 127, 127, 149, 149, 195, 195, 206, 206, 221, 221, 229, 229, 236, 236, 244, 244, 246, 246, 261, 261, 300, 300, 305, 305, 327, 327], "q = (1/2, 1/2, 1/2)": [75, 75, 80, 80, 81, 81, 87, 87, 99, 99, 100, 100, 105, 105, 110, 110, 114, 114, 127, 127, 128, 128, 137, 137, 154, 154, 210, 210, 226, 226, 228, 228, 236, 236, 240, 240, 248, 248, 257, 257, 261, 261, 286, 286, 296, 296, 314, 314], "q = (1/2, 1/2, 0)": [75, 78, 78, 80, 82, 82, 86, 91, 92, 92, 101, 102, 108, 108, 109, 110, 113, 119, 125, 126, 127, 128, 134, 143, 146, 159, 211, 213, 218, 224, 231, 232, 235, 238, 238, 238, 246, 250, 254, 256, 266, 268, 269, 280, 301, 308, 311, 311]}, "dispersion_cm-1": {"(ζ, 0, 0)": {"ζ = 0": [0, 0, 0, 36, 48, 63, 80, 80, 82, 84, 85, 87, 91, 98, 100, 111, 114, 114, 121, 125, 126, 128, 132, 132, 140, 152, 188, 213, 215, 218, 219, 219, 220, 237, 238, 240, 241, 243, 252, 253, 253, 268, 276, 293, 307, 308, 322, 326], "ζ = 1/2*": [76, 78, 79, 79, 82, 82, 86, 91, 92, 93, 101, 103, 106, 109, 109, 112, 113, 115, 119, 126, 127, 128, 139, 144, 151, 155, 213, 214, 215, 222, 233, 233, 235, 236, 236, 241, 246, 251, 255, 255, 266, 268, 268, 281, 301, 308, 311, 312], "ζ = 1": [41, 56, 56, 59, 66, 67, 68, 72, 75, 78, 80, 82, 89, 97, 107, 109, 112, 112, 115, 119, 120, 122, 130, 134, 145, 150, 194, 195, 205, 208, 219, 223, 224, 236, 237, 238, 241, 242, 245, 250, 252, 270, 293, 299, 305, 308, 327, 328]}, "(0, ζ, 0)": {"ζ = 0": [0, 0, 0, 36, 48, 63, 80, 80, 81, 84, 85, 88, 91, 98, 100, 111, 114, 114, 121, 125, 126, 128, 132, 136, 144, 152, 188, 188, 213, 215, 218, 220, 220, 237, 238, 241, 241, 243, 248, 253, 253, 266, 293, 293, 307, 308, 322, 327], "ζ = 1/2*": [27, 34, 48, 51, 55, 64, 70, 76, 77, 81, 82, 84, 91, 103, 105, 109, 113, 113, 118, 120, 123, 128, 131, 134, 146, 149, 190, 191, 211, 213, 219, 220, 222, 236, 237, 241, 241, 242, 244, 252, 253, 269, 293, 296, 306, 308, 324, 327], "ζ = 1": [41, 56, 56, 59, 66, 67, 68, 72, 75, 78, 80, 82, 89, 97, 107, 109, 112, 112, 115, 119, 120, 122, 130, 134, 145, 150, 194, 195, 205, 208, 219, 223, 224, 236, 237, 238, 241, 242, 245, 250, 252, 270, 293, 299, 305, 308, 327, 328]}, "(0, 0, ζ)": {"ζ = 0": [0, 0, 0, 38, 48, 63, 80, 80, 81, 84, 85, 87, 97, 98, 100, 111, 114, 114, 121, 125, 126, 132, 132, 134, 140, 152, 188, 188, 215, 218, 219, 220, 220, 221, 237, 238, 241, 243, 251, 252, 253, 268, 293, 298, 307, 308, 322, 326], "ζ = 1/4*": [14, 15, 27, 35, 42, 67, 75, 77, 81, 83, 85, 85, 97, 97, 106, 111, 114, 114, 121, 123, 127, 130, 133, 135, 143, 151, 188, 188, 216, 218, 219, 220, 220, 221, 237, 238, 241, 243, 250, 251, 256, 266, 296, 302, 307, 309, 322, 326], "ζ = 1/2": [26, 26, 30, 30, 54, 54, 73, 73, 84, 84, 84, 84, 96, 96, 110, 110, 114, 114, 122, 122, 127, 127, 135, 135, 147, 147, 188, 188, 217, 217, 220, 220, 220, 220, 238, 238, 242, 242, 250, 250, 261, 261, 301, 301, 310, 310, 324, 324]}}, "density_of_states": {"bin_width_cm-1": 20, "percent_of_modes": [0, 1, 3, 8, 14, 14, 11, 4, 0, 1, 6, 13, 11, 4, 5, 6, 1]}, "mean_frequency_cm-1": 171, "mean_frequency_by_element_cm-1": {"K": 116, "Gd": 108, "Cu": 118, "S": 230}, "debye_temperature_of_the_mean_frequency_K": 328, "widest_gap_cm-1": 29, "branch_groups": [{"branches": 26, "range_cm-1": [0, 159], "kinetic_energy_percent": {"Gd": 42, "K": 23, "Cu": 21, "S": 15}}, {"branches": 22, "range_cm-1": [188, 328], "kinetic_energy_percent": {"S": 92}}], "zero_point_energy_meV_per_atom": 31.8, "vibrational_free_energy_meV_per_atom": {"50 K": 31, "100 K": 27, "200 K": 8, "298 K": -22, "600 K": -157, "1000 K": -395}, "vibrational_entropy_J_per_K_mol_atoms": {"50 K": 3.7, "100 K": 11.7, "200 K": 24.8, "298 K": 33.8, "600 K": 50.6, "1000 K": 63.2}, "isochoric_heat_capacity_J_per_K_mol_atoms": {"50 K": 7.5, "100 K": 15.5, "200 K": 21.6, "298 K": 23.3, "600 K": 24.5, "1000 K": 24.8}, "isochoric_specific_heat_at_298_K_J_per_g_K": 0.342, "mean_on_site_force_constant_N_per_m": {"K": 34, "Gd": 132, "Cu": 62, "S": 108}, "rms_displacement_along_one_axis_at_298_K_Å": {"K": 0.135, "Gd": 0.084, "Cu": 0.111, "S": 0.094}, "rms_displacement_along_one_axis_at_0_K_Å": {"K": 0.064, "Gd": 0.035, "Cu": 0.051, "S": 0.052}, "rms_displacement_by_axis_at_298_K_Å": {"K": {"a": 0.116, "b": 0.117, "c": 0.165}, "Gd": {"a": 0.078, "b": 0.088, "c": 0.086}, "Cu": {"a": 0.116, "b": 0.116, "c": 0.099}, "S": {"a": 0.086, "b": 0.095, "c": 0.1}}}, "ground_state": {"method": "r²SCAN", "program": "dft", "energy_above_hull_meV_per_atom": 0, "magnetic_order": "antiferromagnetic"}, "notes_on_the_results": {"notes": ["The zone's boundary is listed only where a wave doubles the cell. The softest mode there has 62% of its kinetic energy on Gd and 23% on S, and moves the atoms mostly along b.", "The forces are those of its calculated antiferromagnetic order at 0 K."]}, "run_times": {"this_property": ["r²SCAN single point, 71 runs (spin-polarised): from 25 s (16 atoms, 64 k-points) to 81 s (32 atoms, 32 k-points) on 16 vCPUs (AMD EPYC), summing to 67 min.", "PBEsol single point (16 atoms, 24 k-points, spin-polarised): 23 s on 4 vCPUs (AMD EPYC).", "PBEsol single point, 2 runs (16 atoms, spin-polarised): 16 s (160 k-points) and 22 s (180 k-points) on 16 vCPUs (AMD EPYC).", "PBEsol relaxation (16 atoms, 24 k-points, spin-polarised, 6 steps): 35 s on 4 vCPUs (AMD EPYC).", "PBEsol relaxation (16 atoms, 80 k-points, spin-polarised, 2 steps): 15 s on 16 vCPUs (AMD EPYC).", "PBEsol single point with band energies, 2 runs (16 atoms, 180 k-points, spin-polarised): 23 s (bands at 8 k-points) and 35 s (bands at 84 k-points) on 16 vCPUs (AMD EPYC).", "PBEsol DFPT permittivity and Born charges with their ground state (16 atoms, 80 k-points, further k-points of its own for the field's response, spin-polarised): 2.0 min on 16 vCPUs (AMD EPYC).", "phonopy, phonon spectrum and thermal properties from given force constants (16 atoms): 3 s on 4 vCPUs (AMD EPYC).", "phonopy, phonon density of states from given force constants (16 atoms): 2 s on 4 vCPUs (AMD EPYC).", "phonopy, phonon dispersion from given force constants (16 atoms): 1 s on 4 vCPUs (AMD EPYC).", "Together these used 19 vCPU-hours."]}}